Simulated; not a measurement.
{"material": "I4/mcm W₅Si₃(101) on P-3m1 Ta₂C(01-11)", "family": "joints between two conductors", "design": {"substrate": "Ta2C", "film": "W5Si3", "fit": 1}, "method": "One abrupt interface between two stoichiometric slabs in vacuum, at 0 K, with the film strained to the substrate. Indices are on the axes of each space group's standard setting. Each crystal was relaxed beforehand in r²SCAN+rVV10 in VASP. The learned potential PET-MAD ranked its faces and endings, and with D3 chose the arrangement, and but for magnetic metals and some other magnets set the film's thinning and inner displacements and each slab's far face, which DFT holds as they are. r²SCAN+rVV10 in our DFT code (PAW, 480 eV, dipole correction) relaxed up to 6 Å on each side of the interface, and the same atoms of each slab alone, for up to three pairs of endings. The values are those of the pair with the highest work of separation less the cost of its two cuts, which is the potential's less what the bare slabs gain in DFT.", "check_against_measurements": {"summary": "The works were compared with published values for 30 pairs. The 6 pairs of solid elements, whose values rest on estimated surface energies, were 0.27 J/m² off (root mean square), but the 24 of a metal on a carbide, nitride or boride, mostly measured as liquid drops and then raised by 28% (the median by which the solid metals' calculated surface energies exceed their liquids' measured surface tensions), were 1.3 J/m² too high on average, and their differences hardly beat predicting none (1.15 against 1.26 J/m²). The work functions of 41 faces, nearly all of elements, were 0.31 eV off, and 0.11 eV too low on average. Works between other compounds, and the distance, are unchecked. About a fifth of the library was added after this comparison: most of its magnets, ordered alloys and semimetals, every crystal of over 24 atoms, and those with Pr, Nd or a noble gas.", "properties": {"work of separation": {"bar": "missed, with an error in a change of 1.18 J/m², against a bar of 0.45 and 1.44 for predicting no change", "least_change_taken_as_resolved": "1.45 J/m²"}, "contact potential": {"bar": "missed, with an error in a change of 0.41 eV, against a bar of 0.30 and 0.82 for predicting no change", "least_change_taken_as_resolved": "0.45 eV"}}}, "warnings": ["Nothing tests how far the two crystals would react in time, or whether this interface could be grown. Other faces, endings or oxygen contents can give very different values."], "substrate": {"formula": "Ta2C", "space_group": "P-3m1", "lattice_lengths_A": [3.103, 3.103, 4.935], "face": "(01-11)", "cells_in_the_ending": 1, "outer_planes_before_relaxing": "TaC, Ta at 0.4 Å, TaC at 2.5 Å, Ta at 2.7 Å", "on_the_relaxed_bare_face": "each element's outermost atom lies at a depth of 0.0 Å for C and 0.1 Å for Ta", "bare_work_function_eV": 4.58}, "film": {"formula": "W5Si3", "space_group": "I4/mcm", "lattice_lengths_A": [9.595, 9.595, 4.925], "face": "(101)", "cells_in_the_ending": 1, "outer_planes_before_relaxing": "W, WSi at 0.5 Å, W₂Si at 0.8 Å, Si at 1.1 Å", "on_the_relaxed_bare_face": "each element's outermost atom lies at a depth of 0.0 Å for W and 0.0 Å for Si", "note": "The lattice lengths are the unstrained crystal's, and the bare levels the strained film's.", "bare_work_function_eV": 4.78}, "fit": "1 cell of W₅Si₃(101) on 3 of Ta₂C(01-11), with [1-1-1] along [10-1-1], in 52.3 Å² and 93 atoms; the film is strained by +4.2% and −3.0% in the plane and −0.4% along its normal", "values": {"work_of_separation_J_per_m2": 4.56, "shortest_distance_across_A": 2.15, "contact_potential_eV": 0.2}, "standard_errors": {}, "definitions": {"work_of_separation_J_per_m2": "The energy to part the interface into two relaxed slabs, with the film still strained.", "shortest_distance_across_A": "The shortest distance between an atom of the substrate and one of the film.", "contact_potential_eV": "The film's work function less the substrate's, on the bare faces that join."}, "search": ["the learned potential PET-MAD, with D3's dispersion, relaxed 48 placings of 3 pairs of endings, and has a work of separation of 4.81 J/m² for this one", "Ta₂C ends, before relaxing and in one cell of its face, in TaC, Ta at 0.4 Å, TaC at 2.5 Å, Ta at 2.7 Å", "W₅Si₃ ends, before relaxing and in one cell of its face, in W, WSi at 0.5 Å, W₂Si at 0.8 Å, Si at 1.1 Å"], "other_endings": ["in the same DFT with W₅Si₃ ending in W, W at 0.7 Å, WSi at 1.2 Å, W₂Si at 1.5 Å, which ranks 0.24 J/m² behind: contact potential +0.03 eV and work of separation 4.56 J/m², with a bare work function of 4.61 eV for W₅Si₃ and W–C nearest across (its joined cell's furthest atom, of W, moved 0.62 Å; less sure, for a rearranged bare slab)", "in the same DFT with W₅Si₃ ending in WSi, W₂Si at 0.4 Å, Si at 0.7 Å, W at 1.1 Å, which ranks 0.61 J/m² behind: contact potential +0.02 eV and work of separation 4.22 J/m², with a bare work function of 4.60 eV for W₅Si₃ and Si–C nearest across (its joined cell's furthest atom, of Ta, moved 0.33 Å)"], "bonding": "shortest distance across 2.15 Å (W–C, the film's atom first); contacts within 1.17 times their covalent radii and 0.7 Å of both atoms' shortest: W–C 3.8 per nm² at 2.15–2.25 Å, Si–Ta 9.6 per nm² at 2.56–3.04 Å, W–Ta 15.3 per nm² at 2.68–3.27 Å", "structure": {"cell_A": [[4.654, 5.619, 0.0], [-4.654, 5.619, 0.0], [0.0, 0.0, 38.4]], "symbols": "Ta C Ta Ta C Ta Ta C Ta Ta C Ta Ta C Ta Ta C Ta Ta C Ta Ta C Ta Ta C Ta Ta C Ta Ta C Ta Ta C Ta Ta C Ta Ta C Ta Ta C Ta W Si W W Si W Si W W Si W W Si W Si W W Si W W Si W Si W W Si W W Si W Si W W Si W W Si W Si W W Si W W Si W Si W", "substrate_atoms": 45, "positions_from_the_learned_potential_A": [[1.55, 6.68, 7.67], [-3.1, 5.23, 7.63], [-0.0, 9.36, 7.93], [-3.1, 5.38, 9.93], [-0.0, 9.48, 10.05], [1.55, 7.95, 10.23], [-0.0, 9.72, 12.23], [1.55, 8.19, 12.42], [-0.0, 6.66, 12.61], [1.58, 8.44, 14.61], [0.02, 6.9, 14.76], [-0.0, 10.95, 14.94], [0.08, 7.19, 16.9], [-1.55, 5.73, 17.12], [-3.05, 4.13, 17.36], [-1.55, 6.68, 7.67], [3.1, 5.23, 7.63], [1.55, 3.74, 7.93], [3.1, 5.38, 9.93], [1.55, 3.86, 10.05], [-1.55, 7.95, 10.23], [1.55, 4.1, 12.23], [-1.55, 8.19, 12.42], [-3.1, 6.66, 12.61], [-1.55, 8.44, 14.6], [-3.12, 6.9, 14.76], [1.55, 5.34, 14.99], [-3.19, 7.12, 16.9], [-0.0, 11.14, 17.13], [3.1, 4.04, 17.45], [0.0, 1.06, 7.67], [0.0, 5.23, 7.63], [-1.55, 3.74, 7.93], [0.0, 5.38, 9.93], [-1.55, 3.86, 10.05], [-0.0, 2.33, 10.23], [-1.55, 4.1, 12.23], [-0.0, 2.57, 12.42], [3.1, 6.66, 12.61], [-0.02, 2.82, 14.6], [3.11, 6.88, 14.79], [-1.55, 5.39, 14.97], [3.16, 7.02, 16.96], [1.55, 5.57, 17.19], [-0.09, 4.16, 17.36], [-0.83, 4.19, 30.77], [-0.35, 9.1, 30.66], [1.81, 2.97, 30.36], [-3.24, 5.3, 30.47], [1.3, 5.54, 30.68], [1.89, 8.04, 30.09], [-0.35, 1.68, 30.4], [-0.82, 6.75, 29.68], [3.3, 5.33, 29.08], [-1.88, 4.58, 28.46], [0.52, 4.06, 28.39], [-3.47, 6.63, 28.34], [1.23, 6.57, 28.23], [0.51, 9.19, 28.08], [-1.87, 8.68, 27.9], [-1.36, 2.25, 27.49], [-0.9, 6.51, 26.86], [4.29, 5.72, 26.49], [1.9, 5.21, 26.19], [1.2, 2.16, 26.11], [1.2, 7.78, 26.07], [-2.77, 4.75, 25.98], [-0.37, 4.24, 25.73], [-0.88, 9.09, 25.34], [-1.37, 2.06, 24.66], [-1.88, 6.92, 24.27], [0.52, 6.4, 24.03], [1.19, 3.36, 23.9], [1.22, 8.99, 23.92], [-4.15, 5.92, 23.82], [2.77, 5.41, 23.54], [-1.36, 4.64, 23.18], [-0.88, 8.84, 22.51], [-0.35, 2.52, 22.05], [1.89, 7.57, 21.9], [1.2, 4.57, 21.69], [-3.46, 4.53, 21.74], [-2.75, 7.05, 21.68], [-0.31, 6.58, 21.35], [3.8, 5.84, 21.1], [-1.37, 4.46, 20.35], [2.8, 3.67, 20.04], [0.49, 8.7, 19.72], [1.31, 5.78, 19.33], [-3.69, 5.64, 19.41], [0.65, 2.61, 19.49], [2.84, 7.8, 19.41], [-1.46, 6.8, 19.06]], "relaxed_positions_A": [[1.55, 6.68, 7.67], [-3.1, 5.23, 7.63], [-0.0, 9.36, 7.93], [-3.1, 5.38, 9.93], [-0.0, 9.48, 10.05], [1.55, 7.95, 10.23], [0.0, 9.72, 12.23], [1.55, 8.19, 12.42], [0.0, 6.66, 12.61], [1.57, 8.44, 14.6], [0.01, 6.9, 14.75], [0.01, 10.94, 14.92], [0.07, 7.19, 16.89], [-1.55, 5.69, 17.11], [-3.07, 4.1, 17.35], [-1.55, 6.68, 7.67], [3.1, 5.23, 7.63], [1.55, 3.74, 7.93], [3.1, 5.38, 9.93], [1.55, 3.86, 10.05], [-1.55, 7.95, 10.23], [1.55, 4.1, 12.23], [-1.55, 8.19, 12.42], [-3.1, 6.66, 12.61], [-1.56, 8.45, 14.61], [-3.12, 6.89, 14.76], [1.56, 5.34, 14.98], [-3.17, 7.1, 16.92], [-0.01, 11.14, 17.09], [3.08, 4.0, 17.4], [0.0, 1.06, 7.67], [0.0, 5.23, 7.63], [-1.55, 3.74, 7.93], [0.0, 5.38, 9.93], [-1.55, 3.86, 10.05], [-0.0, 2.33, 10.23], [-1.55, 4.1, 12.23], [0.0, 2.57, 12.42], [3.1, 6.66, 12.61], [-0.01, 2.83, 14.61], [3.11, 6.88, 14.78], [-1.54, 5.39, 14.96], [3.17, 7.04, 16.95], [1.54, 5.56, 17.16], [-0.1, 4.12, 17.34], [-0.8, 4.26, 30.81], [-0.33, 9.16, 30.7], [1.83, 3.03, 30.4], [-3.21, 5.36, 30.51], [1.32, 5.6, 30.72], [1.92, 8.11, 30.13], [-0.32, 1.75, 30.44], [-0.79, 6.82, 29.72], [3.33, 5.4, 29.12], [-1.85, 4.64, 28.5], [0.55, 4.13, 28.43], [-3.44, 6.69, 28.39], [1.25, 6.63, 28.27], [0.53, 9.25, 28.12], [-1.85, 8.75, 27.94], [-1.34, 2.32, 27.53], [-0.87, 6.58, 26.9], [4.31, 5.78, 26.54], [1.92, 5.28, 26.23], [1.22, 2.23, 26.15], [1.22, 7.84, 26.11], [-2.75, 4.81, 26.02], [-0.35, 4.3, 25.77], [-0.86, 9.15, 25.38], [-1.34, 2.13, 24.7], [-1.85, 6.98, 24.31], [0.53, 6.43, 24.06], [1.22, 3.42, 23.92], [1.24, 9.02, 23.94], [-4.13, 5.96, 23.87], [2.8, 5.46, 23.59], [-1.33, 4.68, 23.25], [-0.85, 8.88, 22.52], [-0.32, 2.54, 22.08], [1.93, 7.6, 21.91], [1.23, 4.62, 21.69], [-3.41, 4.56, 21.75], [-2.71, 7.11, 21.71], [-0.28, 6.62, 21.33], [3.84, 5.84, 21.15], [-1.34, 4.44, 20.36], [2.81, 3.69, 20.0], [0.49, 8.71, 19.69], [1.35, 5.79, 19.29], [-3.65, 5.64, 19.44], [0.67, 2.6, 19.52], [2.84, 7.82, 19.37], [-1.43, 6.79, 19.08]], "largest_force_eV_per_A": 0.062}, "run_times": ["structure search with the learned potential PET-MAD and D3 (93 atoms): 197 s on 16 vCPUs (AMD EPYC).", "r²SCAN+rVV10 relaxation of a slab in our DFT code, 7 runs (45 to 93 atoms): 44 to 136 s each on 16 vCPUs (Intel Xeon).", "r²SCAN+rVV10 single point of a slab in our DFT code, 7 runs (45 to 93 atoms): 61 to 369 s each on 16 vCPUs (Intel Xeon)."]}